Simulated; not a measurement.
{"formula": "NiAuZn", "space_group": "Cm", "property": "plasma frequency and Fermi velocity", "method": {"name": "r²SCAN", "program": "The DFT code and BoltzTraP2 26.3.1", "known_error": "In our tests on 28 metals, its plasma frequencies missed the measured ones by 13% in the median and were mostly too high, most of all in the magnets Fe and FeSn, at 1.7 and 2.6 times the measured."}, "notes": ["BoltzTraP2 interpolated the bands from 614 irreducible k-points. The sums over the Fermi surface are at 300 K, without spin–orbit coupling. The plasma frequency is Drude's, unscreened. All electrons are taken to have one mean free path λ, which isn't calculated. Correlations that make electrons heavier are left out."], "values": {"plasma_frequency_eV": 5.04, "rms_fermi_velocity_1e5_m_per_s": 5.9, "resistivity_times_mean_free_path_1e-16_ohm_m2": 11.9, "lowest_plasma_frequency_eV": 3.68, "highest_plasma_frequency_eV": 6.12, "resistivity_times_mean_free_path_along_best_axis_1e-16_ohm_m2": 8.19, "resistivity_times_mean_free_path_along_worst_axis_1e-16_ohm_m2": 21.3}, "structure": {"cell": {"a": 8.38, "b": 3.812, "c": 5.4, "beta": 107.11}, "sites": [["Ni", "2a", 0, 0, 0], ["Ni", "2a", 0.3222, 0, 0.1606], ["Au", "2a", 0.3412, 0, 0.6841], ["Au", "2a", 0.6488, 0, 0.3259], ["Zn", "2a", 0.6769, 0, 0.8618], ["Zn", "2a", 0.9809, 0, 0.4696]], "relaxed_in": "r²SCAN", "starting_structure": "a calculated one from the Alexandria database"}, "ground_state": {"method": "r²SCAN", "program": "dft", "energy_above_hull_meV_per_atom": 41, "magnetic_order": "none"}, "notes_on_the_results": {"notes": ["The plasma frequency is 6.12 eV at 6° from a, 5.03 along b and 3.68 at 6° from the normal to the ab plane, with a root mean square of 5.04. On their own k-mesh, these sums have 0.38 states per eV and atom at the Fermi level.", "The resistivity times λ is 8.19 × 10⁻¹⁶ Ω m² at 5° from a, 12.2 along b and 21.3 at 5° from the normal to the ab plane, with a harmonic mean of 11.9."]}, "run_times": {"this_property": ["r²SCAN single point with band energies (6 atoms, 540 k-points, bands at 262 k-points): 64 s on 4 vCPUs (Intel Xeon).", "r²SCAN single point with band energies, 2 runs (6 atoms, 540 k-points): 28 s (bands at 614 k-points) and 43 s (bands at 320 k-points) on 16 vCPUs (Intel Xeon).", "BoltzTraP2, band interpolation and Boltzmann transport, 2 runs (6 atoms, 6 bands): 10 s (262 irreducible k-points) and 12 s (614 irreducible k-points) on 4 vCPUs (AMD EPYC).", "Together these used 25 vCPU-minutes."]}}